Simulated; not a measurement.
{"formula": "LaCe3Pm2N6", "space_group": "C2/m", "property": "magnetic ground state among collinear orders", "method": {"name": "r²SCAN", "program": "our DFT code", "known_error": "On compounds of Ce, Yb and the actinides in our tests, it told rightly whether a magnet has a net moment or is an antiferromagnet in 29 of 41, and gave moments to 30 of 43 that have no magnetic order. Its competing phases and elements may have used any of our builds. Put on one zero, their energies agreed within 0.13 meV per atom in nine of ten, but about one magnetic run in fifty ended in another state."}, "notes": ["The moments are spins alone, and a site's is that within a sphere whose radius is about 0.4 of its atom's shortest bond.", "A label such as Ce1 counts that element's sites, in the structure's order.", "Pm is calculated as trivalent, with its 4f electrons held in the core, so their moment and levels are left out. Its PAW file is pslibrary's, regenerated with an added f projector that was set by agreement with VASP.", "r²SCAN leaves the 4f electron of trivalent Ce at the Fermi level, which can make an insulator a metal. A partly filled 4f shell has several states in r²SCAN, and a calculation can end in one that is up to 0.1 eV per atom above the lowest.", "r²SCAN can give a metal moments that are too large, or that the real one lacks, and can choose the wrong order.", "The moment on Ce is the spin alone, without the orbital moment, which opposes the spin and is usually larger."], "caution": "Some of these results are doubtful; see the notes after them.", "values": {"magnetic_order_without_the_4f_moments_of_Pm": "antiferromagnetic", "kind_of_order_is_decided_in_this_method": false, "net_moment_without_the_4f_moments_of_Pm_μB_per_formula_unit": 0.0, "site_moments_without_the_4f_moments_of_Pm_μB": {"Ce1": [0.47, -0.47], "Ce2": [0.47, -0.47]}, "list_of_orders": [{"order": "the ground state's order (spins opposed in none of the Ce2–Ce2 pairs at 3.61 Å, none of the Ce1–Ce2 pairs at 3.61 Å, 2/5 of the Ce2–Ce2 pairs at 6.26 Å and 1/4 of the Ce1–Ce1 pairs at 6.26 Å)", "energy_meV_per_magnetic_atom": -2.1}, {"order": "parallel spins", "energy_meV_per_magnetic_atom": 0}, {"order": "spins opposed in half of the Ce2–Ce2 pairs at 3.61 Å, 1/3 of the Ce1–Ce2 pairs at 3.61 Å, half of the Ce2–Ce2 pairs at 6.26 Å and half of the Ce1–Ce1 pairs at 6.26 Å", "energy_meV_per_magnetic_atom": 9.0}, {"order": "spins opposed in all of the Ce2–Ce2 pairs at 3.61 Å, 1/3 of the Ce1–Ce2 pairs at 3.61 Å, 3/5 of the Ce2–Ce2 pairs at 6.26 Å and 3/4 of the Ce1–Ce1 pairs at 6.26 Å", "energy_meV_per_magnetic_atom": 9.5}]}, "structure": {"cell": {"a": 6.261, "b": 10.844, "c": 6.26, "beta": 109.44}, "sites": [["La", "2a", 0, 0, 0], ["Ce", "2d", 0, 0.5, 0.5], ["Ce", "4h", 0, 0.1675, 0.5], ["Pm", "4g", 0, 0.3335, 0], ["N", "4i", 0.2535, 0, 0.7393], ["N", "8j", 0.2427, 0.33, 0.7381]], "relaxed_in": "r²SCAN", "starting_structure": "a calculated one from the Alexandria database"}, "ground_state": {"method": "r²SCAN", "program": "our DFT code", "energy_above_hull_meV_per_atom": 3}, "notes_on_the_results": {"notes": ["By their coarse meshes of k-points, the list's energies can be several meV off.", "The magnetic order is undecided, since the lowest states are too close to rank with confidence. One of them has a net moment of 1.8 μB per formula unit, and the values are for another. Spins are parallel out to 3.63 Å, and opposed in 2/5 of the Ce2–Ce2 pairs at 6.26 Å and in 1/4 of the Ce1–Ce1 pairs at 6.26 Å. The spins form alternating (001) layers, 5.9 Å apart.", "This is the lowest state found from 16 collinear starts. The list's distances and energies, per Ce, are from rougher runs with fewer k-points, on the structure relaxed from parallel spins. With the full k-points, and relaxed only where that promised a gain, this state lies 3.8 meV per Ce below parallel spins. Relaxing this order promised next to no gain, so its structure is the one to which the parallel start relaxed. The list leaves out further states, from +9.9 up."]}}